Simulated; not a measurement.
{"formula": "TiAuIn", "space_group": "F-43m", "property": "second-order optical susceptibility", "method": {"name": "r²SCAN perturbation theory to third order, for the electrons at low frequency with the ions held", "program": "The DFT code, with our own scripts for the figures over directions", "known_error": "In our tests on CdTe, ZnGeP₂, GaAs and ZnO, whose gaps in r²SCAN are under 1.5 eV, the largest entries were 1.2, 1.2, 1.35 and 3.2 times those measured with infrared light (ZnO's by Zu et al., arXiv:2304.14532), and a smaller entry was far rougher."}, "notes": ["The response has local fields but no excitons, and keeps r²SCAN's own gap, which is about 0.6 eV on its k-mesh, though a mesh can miss the band edges.", "d is half of χ⁽²⁾, in Voigt's notation with x, y and z along a, b and c. Symmetry, and Kleinman's at low frequency, gives the entries that aren't listed, and all change sign in the inverted crystal.", "A powder's d is Kurtz and Perry's root mean square over orientations, which ignores phase matching. The largest d is a size, without its sign.", "A direction in square brackets is a lattice vector's.", "The values leave out spin–orbit coupling.", "The remaining notes are on the crystal's structure and ground state.", "In an intermetallic compound, boride, carbide or silicide of a transition metal, the gap in r²SCAN can be too wide as well as too narrow."], "caution": "The crystal's structure or ground state is in some doubt; see the notes after the results.", "structure": {"cell": {"a": 6.29}, "sites": [["Ti", "4a", 0, 0, 0], ["Au", "4c", 0.25, 0.25, 0.25], ["In", "4b", 0.5, 0.5, 0.5]], "relaxed_in": "r²SCAN", "starting_structure": "a calculated one from the Alexandria database"}, "values": {"powder_d_pm_per_V": 9.25, "largest_d_with_pump_and_harmonic_polarised_alike_pm_per_V": 12.6, "light_polarised_for_that_d": "along [111]", "d_pm_per_V": {"d14": 10.9}, "refractive_index": 4.973, "miller_ratio_pm_per_V": 0.001}, "ground_state": {"method": "r²SCAN", "program": "dft", "energy_above_hull_meV_per_atom": 4, "magnetic_order": "none"}, "notes_on_the_results": {"notes": ["Miller's ratio is the powder's d over the cube of the mean linear susceptibility. The run bounds its own numerical error at 0.10 pm/V in an entry of d.", "The remaining notes are on the crystal's structure and ground state.", "Learned potentials relaxed some other structures of this formula and put them higher, and DFT didn't calculate them, so one may still be lower."]}, "run_times": {"this_property": ["r²SCAN DFPT Raman tensors and χ⁽²⁾ with their ground state (3 atoms, 5×5×5 k-mesh, 8×8×8 k-mesh for the density and further k-points of its own for the field's response): 41 s on 16 vCPUs (AMD EPYC)."]}}